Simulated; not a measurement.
{"series": "CHCHCCHC* → CHCCHC* + CH*, on the clean faces of conductors", "what_changes": "the face", "about": "These values are gathered from the members' own records, and the series may have further members that aren't given here. A pair of members is compared in the methods that have both. The methods disagree on it if two put it in opposite orders, each by more than any stated margin, and it's otherwise too close to tell if one is within that margin. Signs are counted likewise. A percentage is null where the mean size is within the margin. Agreement between methods doesn't show that they're right.", "quantities": [{"quantity": "the reaction's energy, in eV", "methods_and_checks": ["Plane-wave PAW DFT. rev-vdW-DF2 made the structures and vibrations, from starts that learned potentials proposed, and r²SCAN+rVV10, optB88-vdW and RPBE are single points on those structures. optB88-vdW is close kin to rev-vdW-DF2, so their agreement shows little, and RPBE has no dispersion, so it binds large fragments too weakly. A star marks what is adsorbed. Each fragment is alone in its cell on a clean face, where a film that grows is crowded and rough. Energies are electronic, with no zero-point energy unless they say so. Against 9 binding energies of H, O and small molecules on Ru, Rh and Ir, derived from measurements, the mean absolute error was 0.33 eV (29% of the mean size) in rev-vdW-DF2, 0.49 (43%) in r²SCAN+rVV10, 0.33 (29%) in optB88-vdW and 0.29 (25%) in RPBE. In rev-vdW-DF2, all of them were too strong. RPBE's error is mostly that of NH₃ and two alkanes, which it binds too weakly or not at all. In rev-vdW-DF2, 7 differences between them of over 0.2 eV (0.61 on average) were 25% off, and 100% had the right sign. So rev-vdW-DF2 missed our pass mark (0.2 eV and 25%, with differences under 50% off and 85% right in sign). Trends between faces are barely tested. No measured case had a halogen, a precursor or a large ligand, or was on Mo or a compound."], "members": [{"member": "Co(0001)", "note": "CHCHCCHC* changes the cell's moment by -3.9 μB in rev-vdW-DF2, but by -1.7 in r²SCAN+rVV10, so their magnetic states may differ.", "rev-vdW-DF2": 0.11, "r²SCAN+rVV10": 0.35, "optB88-vdW": 0.16, "RPBE": 0.17}, {"member": "HfSi(210)", "rev-vdW-DF2": 0.69, "r²SCAN+rVV10": 0.69, "optB88-vdW": 0.64, "RPBE": 0.67}, {"member": "Ir(100)", "rev-vdW-DF2": -0.4, "r²SCAN+rVV10": -0.44, "optB88-vdW": -0.26, "RPBE": -0.42}, {"member": "Ni(111)", "rev-vdW-DF2": 0.18, "r²SCAN+rVV10": 0.37, "optB88-vdW": 0.24, "RPBE": 0.21}, {"member": "Rh(100)", "rev-vdW-DF2": -0.61, "r²SCAN+rVV10": -0.67, "optB88-vdW": -0.46, "RPBE": -0.57}], "agreement": {"margin": 0.05, "all methods but RPBE": {"on_each_member's_sign": {"agree": 5, "disagree": 0}, "on_each_pair's_order": {"agree": 9, "disagree": 0, "too_close_to_tell": 1}}, "all methods": {"on_each_member's_sign": {"agree": 5, "disagree": 0}, "on_each_pair's_order": {"agree": 9, "disagree": 0, "too_close_to_tell": 1}}, "r²SCAN+rVV10 against rev-vdW-DF2": {"on_each_member's_sign": {"agree": 5, "disagree": 0}, "on_each_pair's_order": {"agree": 9, "disagree": 0, "too_close_to_tell": 1}, "mean_difference": 0.066, "mean_absolute_difference_as_percent_of_the_mean_size": 26.6, "mean_absolute_difference_in_changes_between_members_as_percent_of_their_mean_size": 26.1}, "optB88-vdW against rev-vdW-DF2": {"on_each_member's_sign": {"agree": 5, "disagree": 0}, "on_each_pair's_order": {"agree": 10, "disagree": 0}, "mean_difference": 0.07, "mean_absolute_difference_as_percent_of_the_mean_size": 22.6, "mean_absolute_difference_in_changes_between_members_as_percent_of_their_mean_size": 15.4}, "RPBE against rev-vdW-DF2": {"on_each_member's_sign": {"agree": 5, "disagree": 0}, "on_each_pair's_order": {"agree": 9, "disagree": 0, "too_close_to_tell": 1}, "mean_difference": 0.018, "mean_absolute_difference_as_percent_of_the_mean_size": 8.5, "mean_absolute_difference_in_changes_between_members_as_percent_of_their_mean_size": 6.9}}}, {"quantity": "the barrier, as the rise from the reactants to the highest of them, the top and the products, in eV", "methods_and_checks": ["Plane-wave PAW DFT. rev-vdW-DF2 made the structures and vibrations, from starts that learned potentials proposed, and r²SCAN+rVV10, optB88-vdW and RPBE are single points on those structures. optB88-vdW is close kin to rev-vdW-DF2, so their agreement shows little, and RPBE has no dispersion, so it binds large fragments too weakly. A star marks what is adsorbed. Each fragment is alone in its cell on a clean face, where a film that grows is crowded and rough. Energies are electronic, with no zero-point energy unless they say so. Against 15 barriers of small molecules on Ru, Rh, Ir and NiAl, derived from measurements (three are those of functionals that match molecular beams, one of them RPBE), the mean absolute error was 0.41 eV (46% of the mean size) in rev-vdW-DF2, 0.50 (55%) in r²SCAN+rVV10, 0.35 (39%) in optB88-vdW and 0.16 (18%) in RPBE. On average rev-vdW-DF2 put the 7 from the gas 0.56 eV (77%) too low, the 5 splittings on the surface 0.29 eV (31%) too low and the 3 recombinations 0.28 eV (22%) too high. In rev-vdW-DF2, 29 differences between them of over 0.2 eV (0.87 on average) were 58% off, and 86% had the right sign. So rev-vdW-DF2 missed our pass mark (0.2 eV and 25%, with differences under 50% off and 85% right in sign). RPBE met it. Trends between faces are barely tested. No measured case had a halogen, a precursor or a large ligand, or was on Mo or a silicide."], "members": [{"member": "Co(0001)", "note": "CHCHCCHC* changes the cell's moment by -3.9 μB in rev-vdW-DF2, but by -1.7 in r²SCAN+rVV10, so their magnetic states may differ. The top changes the cell's moment by -4.9 μB in rev-vdW-DF2, but by -2.5 in r²SCAN+rVV10, so their magnetic states may differ.", "rev-vdW-DF2": 1.13, "r²SCAN+rVV10": 1.35, "optB88-vdW": 1.21, "RPBE": 1.21}, {"member": "HfSi(210)", "rev-vdW-DF2": 1.62, "r²SCAN+rVV10": 1.7, "optB88-vdW": 1.56, "RPBE": 1.65}, {"member": "Ir(100)", "rev-vdW-DF2": 1.25, "r²SCAN+rVV10": 1.28, "optB88-vdW": 1.3, "RPBE": 1.24}, {"member": "Ni(111)", "rev-vdW-DF2": 1.2, "r²SCAN+rVV10": 1.35, "optB88-vdW": 1.27, "RPBE": 1.26}, {"member": "Rh(100)", "rev-vdW-DF2": 0.96, "r²SCAN+rVV10": 1.0, "optB88-vdW": 1.14, "RPBE": 1.03}], "agreement": {"margin": 0.05, "all methods but RPBE": {"on_each_member's_sign": {"agree": 5, "disagree": 0}, "on_each_pair's_order": {"agree": 7, "disagree": 1, "too_close_to_tell": 2}}, "all methods": {"on_each_member's_sign": {"agree": 5, "disagree": 0}, "on_each_pair's_order": {"agree": 7, "disagree": 1, "too_close_to_tell": 2}}, "r²SCAN+rVV10 against rev-vdW-DF2": {"on_each_member's_sign": {"agree": 5, "disagree": 0}, "on_each_pair's_order": {"agree": 7, "disagree": 1, "too_close_to_tell": 2}, "mean_difference": 0.104, "mean_absolute_difference_as_percent_of_the_mean_size": 8.4, "mean_absolute_difference_in_changes_between_members_as_percent_of_their_mean_size": 34.0}, "optB88-vdW against rev-vdW-DF2": {"on_each_member's_sign": {"agree": 5, "disagree": 0}, "on_each_pair's_order": {"agree": 9, "disagree": 0, "too_close_to_tell": 1}, "mean_difference": 0.064, "mean_absolute_difference_as_percent_of_the_mean_size": 7.1, "mean_absolute_difference_in_changes_between_members_as_percent_of_their_mean_size": 35.4}, "RPBE against rev-vdW-DF2": {"on_each_member's_sign": {"agree": 5, "disagree": 0}, "on_each_pair's_order": {"agree": 7, "disagree": 0, "too_close_to_tell": 3}, "mean_difference": 0.046, "mean_absolute_difference_as_percent_of_the_mean_size": 4.1, "mean_absolute_difference_in_changes_between_members_as_percent_of_their_mean_size": 15.3}}}]}